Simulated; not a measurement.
{"formula": "TiNiPdZn", "space_group": "I-4m2", "property": "optical response and colour of a metal", "method": {"name": "r²SCAN", "program": "dft", "known_error": "In our tests on 21 metals, its reflectance near 633 nm missed the measured one by 4 percentage points in the median, but by 19 to 28 in copper, TiN and AuAl₂, and in an earlier test by 38 in VN."}, "notes": ["The spectrum is that of independent particles, without local fields or spin–orbit coupling. The free electrons' damping isn't calculated, but taken as 0.1 eV. The transitions between bands are smeared by 0.1 eV, and their lifetimes, which would smooth peaks and dips, are left out.", "A reflectance is a flat surface's at normal incidence, and the colour is that of its mirror reflection in daylight. They and ε are means over polarisations. The film is free-standing and has that mean ε, and the sunlight is AM1.5G. The sphere is far smaller than the wavelength, and a value for a range is a mean over photon energy. The dip is the lowest clear local minimum from 390 to 750 nm, and its place is only rough.", "The lowest plasmon is taken as the first energy at which ε₁ rises through zero with an ε₂ under 2, or under 5 if that zero is sharp. The strongest peak of energy loss can lie far higher. Over 8 eV ε₁ often grazes zero, so the plasmon can be many eV wide, and another zero could have counted. Its energy hasn't been tested against measurement."], "values": {"unscreened_plasma_energy_of_free_electrons_eV": 1.93, "least_unscreened_plasma_energy_over_polarisations_eV": 1.83, "polarisation_of_plasmon_and_onset": "none, as they are those of the mean ε", "lowest_plasmon_eV": 13.27, "interband_onset_eV": null, "reflectance_percent": {"450 nm": 54, "550 nm": 57, "633 nm": 54, "650 nm": 54}, "permittivity_at_633_nm": {"ε1": 8.2, "ε2": 25}, "dip_in_reflectance": {"wavelength_nm": 420, "reflectance_percent": 50}, "interband_ε2": {"0.5 eV": 58, "0.75 eV": 38, "1 eV": 30, "1.25 eV": 28, "1.5 eV": 29, "2 eV": 25, "3 eV": 18, "5 eV": 7.8}, "colour_CIELAB": {"L*": 80, "a*": -4, "b*": 2, "C*": 4}, "sunlight_absorbed_by_an_opaque_piece_percent": 44, "daylight_through_a_10_nm_film_percent": 16, "width_of_hyperbolic_range_eV": 0.0, "absorption_of_a_small_sphere_in_water_um2_per_um3": {"400 to 700 nm": 11, "700 to 1350 nm": 3.9}, "mean_interband_ε2_from_800_to_2500_nm": 34}, "structure": {"cell": {"a": 3.845, "c": 7.262}, "sites": [["Ti", "2a", 0, 0, 0], ["Ni", "2c", 0, 0.5, 0.25], ["Pd", "2d", 0, 0.5, 0.75], ["Zn", "2b", 0, 0, 0.5]], "relaxed_in": "r²SCAN", "starting_structure": "a calculated one from the Alexandria database"}, "ground_state": {"method": "r²SCAN", "program": "dft", "energy_above_hull_meV_per_atom": 29, "magnetic_order": "none"}, "notes_on_the_results": {"notes": ["The free electrons' plasma energy is 1.93 eV (2.0 across c and 1.8 along c). The mean ε₁ first rises through zero at 0.15 eV, but with an ε₂ of 179 that is too damped to count as a plasmon. The lowest zero that is sharp, or has little loss, is the plasmon at 13.27 eV.", "The mean ε₂ of the transitions between bands is already over 1 at 0.3 eV, the lowest energy that is looked at, so no onset is given. A clear window, in which it stays under 1 just above the plasmon, is looked for only where the plasmon lies under 5 eV.", "At 633 nm, depending on the polarisation, it reflects 57% across c and 47% along c, a contrast of 10 points.", "The absorption of a small sphere of it in water has no strong, clear peak between 0.5 and 5 eV, but rises to 68 μm² per μm³ by 5 eV. The sphere's plasmon needs ε₁ near −3.5 and a small ε₂.", "From 2.70 eV to 3.51 eV, ε₁ is negative for one polarisation and positive for another, and that is the widest of several such stretches. But to count as hyperbolic it has to be larger in size than ε₂ in both, and no such range is 0.05 eV wide. Within that stretch it comes nearest at 3.16 eV, where ε is −3.2 + 17i across c and 7.6 + 21i along c."]}, "run_times": {"this_property": ["r²SCAN single point with independent-particle optics (4 atoms, 1,024 k-points, 64 bands, k·p interpolation between the k-points): 49 s on 4 vCPUs (AMD EPYC)."]}}